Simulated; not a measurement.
{"series": "Loss of iBu from P(iBu)Z2 as a radical, in the gas", "what_changes": "the ligand Z, which stays", "about": "These values are gathered from the members' own records, and the series may have further members that aren't given here. A pair of members is compared in the methods that have both. The methods disagree on it if two put it in opposite orders, each by more than any stated margin, and it's otherwise too close to tell if one is within that margin. Signs are counted likewise. A percentage is null where the mean size is within the margin. Agreement between methods doesn't show that they're right.", "quantities": [{"quantity": "the reaction's enthalpy at 298 K, in kJ/mol", "methods_and_checks": ["Single points, in Gaussian bases, on PBE0-D3(BJ) structures, with shared vibrational and spin–orbit terms. CCSD(T) is in a triple-zeta basis, with MP2's correction to quadruple zeta. A member may never have been made. The check that follows covers only the members that are marked as within it. On 36 measured main-group bond enthalpies (nearly all to H, halogens or alkyls, and none of them to Ga or In), ωB97M-V is off by a mean of 10 kJ/mol (3.1%), and passes the marks that were set beforehand."], "members": [{"member": "PH2(iBu) (Z = H)", "note": "It's within the check.", "ωB97M-V": 296.6, "PBE0-D3(BJ)": 285.3, "r²SCAN-D4": 265.4, "ωB97M(2)": 299.1, "CCSD(T)": 289.7}, {"member": "PMe2(iBu) (Z = Me)", "note": "It's within the check.", "ωB97M-V": 304.1, "PBE0-D3(BJ)": 289.0, "r²SCAN-D4": 269.8, "ωB97M(2)": 307.6, "CCSD(T)": 299.7}, {"member": "P(iBu)3 (Z = iBu, isobutyl)", "note": "It's within the check.", "ωB97M-V": 304.4, "PBE0-D3(BJ)": 288.2, "r²SCAN-D4": 268.0, "ωB97M(2)": 306.9, "CCSD(T)": 299.1}, {"member": "P(iBu)Cl2 (Z = Cl)", "note": "It's within the check.", "ωB97M-V": 292.3, "PBE0-D3(BJ)": 278.0, "r²SCAN-D4": 258.8, "ωB97M(2)": 296.8, "CCSD(T)": 288.9}], "agreement": {"margin": 4.0, "all methods": {"on_each_member's_sign": {"agree": 4, "disagree": 0}, "on_each_pair's_order": {"agree": 2, "disagree": 0, "too_close_to_tell": 4}}, "PBE0-D3(BJ) against ωB97M-V": {"on_each_member's_sign": {"agree": 4, "disagree": 0}, "on_each_pair's_order": {"agree": 3, "disagree": 0, "too_close_to_tell": 3}, "mean_difference": -14.2, "mean_absolute_difference_as_percent_of_the_mean_size": 4.8, "mean_absolute_difference_in_changes_between_members_as_percent_of_their_mean_size": 35.4}, "r²SCAN-D4 against ωB97M-V": {"on_each_member's_sign": {"agree": 4, "disagree": 0}, "on_each_pair's_order": {"agree": 4, "disagree": 0, "too_close_to_tell": 2}, "mean_difference": -33.9, "mean_absolute_difference_as_percent_of_the_mean_size": 11.3, "mean_absolute_difference_in_changes_between_members_as_percent_of_their_mean_size": 37.4}, "ωB97M(2) against ωB97M-V": {"on_each_member's_sign": {"agree": 4, "disagree": 0}, "on_each_pair's_order": {"agree": 4, "disagree": 0, "too_close_to_tell": 2}, "mean_difference": 3.25, "mean_absolute_difference_as_percent_of_the_mean_size": 1.1, "mean_absolute_difference_in_changes_between_members_as_percent_of_their_mean_size": 16.0}, "CCSD(T) against ωB97M-V": {"on_each_member's_sign": {"agree": 4, "disagree": 0}, "on_each_pair's_order": {"agree": 4, "disagree": 0, "too_close_to_tell": 2}, "mean_difference": -5.0, "mean_absolute_difference_as_percent_of_the_mean_size": 1.7, "mean_absolute_difference_in_changes_between_members_as_percent_of_their_mean_size": 26.0}}}, {"quantity": "the length of the bond that breaks, in Å", "methods_and_checks": ["Relaxed in PBE0-D3(BJ), in the DFT code. On 33 measured gas-phase bond lengths, PBE0-D3(BJ) is off by a mean of 0.009 Å (0.5%), and passes the marks that were set beforehand."], "members": [{"member": "PH2(iBu) (Z = H)", "PBE0-D3(BJ)": 1.851}, {"member": "PMe2(iBu) (Z = Me)", "PBE0-D3(BJ)": 1.849}, {"member": "P(iBu)3 (Z = iBu, isobutyl)", "PBE0-D3(BJ)": 1.849}, {"member": "P(iBu)Cl2 (Z = Cl)", "PBE0-D3(BJ)": 1.837}]}]}